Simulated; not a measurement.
{"material": "amorphous W₅₂B₄₀Hf₈", "nominal_atomic_percent": {"B": 40.0, "Hf": 8.0, "W": 52.0}, "how_its_cells_were_made": "The learned potential PET-MAD-S 1.6 cooled 6 melts of about 100 atoms (starting temperature 4500 K) at 120 K/ps, with its pressure corrected to DFT's, to 45% of their starting temperature, and then to 300 K in a few ps. VASP, in r²SCAN at one k-point, without spin, then relaxed each glass's atoms and volume at 0 K. So fast a quench leaves more disorder than a real glass has, and the composition may really crystallise or unmix.", "cell": "Number 3 of 6. One cell's values scatter about the glass's.", "atoms_in_the_cell": {"B": 40, "Hf": 8, "W": 52}, "structure": {"method": "A learned potential's quench, relaxed in r²SCAN by VASP.", "cubic_cell_side_angstrom": 10.764, "positions_angstrom": {"B": [[10.06, 10.1, 1.39], [6.85, 3.36, 6.4], [0.61, 7.12, 2.27], [9.85, 2.74, 6.47], [3.91, 0.7, 0.3], [7.73, 5.05, 6.38], [7.87, 1.26, 8.56], [8.02, 8.37, 6.43], [2.55, 3.8, 4.58], [0.93, 6.63, 7.32], [3.42, 9.02, 3.11], [9.77, 10.33, 3.14], [7.25, 7.62, 9.82], [9.4, 8.2, 5.35], [2.37, 8.99, 0.56], [9.05, 7.62, 9.56], [0.2, 3.65, 2.19], [7.68, 2.35, 9.92], [1.85, 5.25, 7.94], [8.99, 9.79, 6.29], [6.53, 10.28, 2.49], [5.99, 8.93, 9.97], [0.69, 1.16, 8.85], [10.53, 10.08, 9.24], [8.1, 2.04, 6.52], [7.21, 2.17, 0.82], [2.8, 5.36, 5.21], [5.16, 3.05, 5.93], [1.71, 4.7, 9.6], [6.32, 5.2, 8.8], [5.59, 9.62, 8.22], [4.99, 4.54, 1.75], [5.78, 6.17, 4.36], [3.75, 8.89, 7.5], [2.82, 2.01, 0.58], [4.45, 2.47, 10.42], [1.36, 0.79, 4.09], [7.88, 6.69, 2.31], [4.99, 5.98, 2.71], [9.43, 3.06, 2.98]], "Hf": [[6.03, 0.63, 9.99], [7.84, 9.09, 0.87], [7.15, 4.31, 2.56], [5.66, 8.3, 6.03], [8.48, 3.8, 8.33], [4.3, 0.55, 6.98], [5.55, 6.62, 0.44], [2.38, 7.1, 9.54]], "W": [[8.57, 6.09, 0.35], [2.91, 0.38, 2.33], [10.5, 5.78, 9.07], [4.82, 9.48, 1.26], [0.1, 8.21, 0.2], [3.73, 7.09, 4.26], [3.25, 4.26, 0.47], [9.14, 3.46, 0.72], [0.68, 3.31, 7.89], [6.48, 1.82, 4.63], [9.24, 0.74, 10.49], [6.21, 3.87, 10.63], [7.86, 9.72, 4.29], [5.11, 2.13, 1.93], [1.31, 0.03, 10.74], [0.76, 7.14, 5.06], [6.19, 7.96, 3.03], [3.74, 9.68, 9.62], [1.73, 5.36, 3.23], [4.58, 4.2, 4.01], [1.11, 9.35, 2.63], [0.71, 2.84, 10.58], [8.48, 3.66, 4.95], [8.06, 1.22, 2.48], [7.96, 9.49, 8.69], [7.02, 0.06, 6.69], [10.03, 5.29, 6.35], [1.62, 9.81, 7.93], [2.89, 1.74, 9.08], [0.5, 3.15, 4.63], [9.78, 5.37, 3.12], [7.92, 6.64, 4.83], [5.29, 7.34, 8.49], [5.0, 10.33, 4.04], [3.1, 3.63, 6.69], [1.42, 1.2, 6.4], [2.81, 9.46, 5.33], [7.83, 6.63, 7.86], [9.48, 1.15, 4.8], [9.75, 0.64, 7.56], [0.07, 1.36, 2.16], [5.54, 5.31, 6.4], [0.67, 5.45, 0.77], [9.5, 8.09, 2.91], [5.65, 2.88, 8.2], [2.31, 2.94, 2.53], [10.22, 8.27, 7.65], [4.05, 4.9, 8.87], [3.04, 6.87, 6.81], [2.99, 7.27, 1.71], [3.47, 1.75, 4.6], [0.15, 9.76, 5.21]]}}, "density": {"method": "The volume that VASP's r²SCAN gave after the learned potential's quench.", "known_error": "Against 31 measured amorphous metals it was 3% high on average, and its root-mean-square error in a change was 9%.", "g_per_cm3": 15.2}, "resistivity": {"method": "Calculated by the Kubo–Greenwood formula, in r²SCAN without spin, by our plane-wave PAW DFT code, at 500 eV on a shifted 3×3×3 mesh. The formula's delta function is broadened to a half-width of 0.1 eV at 1/e of its height. The conductivity is averaged over the axes. The structure is VASP's relaxed one, with no thermal motion, so the temperature enters only by the Fermi function. Spin–orbit coupling, localisation beyond the cell, and a real sample's impurities, voids and surfaces are left out.", "known_error": "It narrowly missed our bar on 93 measured amorphous metals with under 40% of Mn, Fe and Co. It was about 10% low on average, and the root-mean-square error of the logarithm was 26% (32% among films), against 53% for one constant. By a split made afterwards, the 71 that are based on transition metals give 21% against 28%, with 83% of clearly different pairs in the right order, where our bar is 85%. All ten that measure over 300 µΩ cm came out at 0.4 to 0.7 of that. Only one of the 93 held nitrogen, and none was a boride or phosphide of an early transition metal.", "cautions": ["Some of these results are doubtful; see the notes after them."], "at_300_k_microohm_cm": 157.0, "at_other_broadenings_microohm_cm": {"0.05 eV": 185.0, "0.2 eV": 169.0, "0.4 eV": 166.0}, "notes_on_the_results": {"cautions": ["In this cell, the program found no broadening at which the conductivity is level at 300 K.", "Among the checked alloys that were calculated at 100 to 200 µΩ cm, one constant did as well as this method (22%), so a small difference from another such alloy may not be real."]}}, "density_of_states": {"method": "Our sums over the same levels, in r²SCAN without spin, by our plane-wave PAW DFT code, each broadened by exp(−x²/s²) with s = 0.15 eV, and counting both spins.", "known_error": "It wasn't checked against measurements. A measured Sommerfeld coefficient is larger than the bare one, by the electrons' coupling to vibrations and spins.", "at_the_fermi_level_per_ev_and_atom": 0.42}, "run_times": ["r²SCAN ground state and Kubo–Greenwood sums in our DFT code (100 atoms): 121 s on 16 vCPUs (AMD EPYC)."]}